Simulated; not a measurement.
{"formula": "CaIr3Sn2", "space_group": "P6/mmm", "property": "orbital make-up of the electronic states", "method": {"name": "r²SCAN, with Löwdin's projections of the states", "program": "our DFT code", "known_error": "In our tests on 61 crystals, our DFT code and VASP agreed within 0.05 eV on a centre and 1 point on a share nine times in ten, but another choice of orbitals often changes a share by 10 to 60% of itself, and typically moves a centre by 0.1 eV, or by 0.3 for an early metal's d and 0.7 for a metal's p."}, "notes": ["Our DFT code projects the states on free atoms' orbitals, made orthogonal by Löwdin's method, and our own script averages over energy, so counts and shares are approximate.", "A shell's centre is the mean energy of the middle 80% of its filled states, over all its element's atoms, and its marks are the means around their 10% and 90% points. Its count includes its share of the bonds, so a formally empty shell has one too.", "Energies are from the Fermi level, and states are counted down to −12 eV, or −17 for Sn 5s and Sn 5p. A shell may have gaps between its marks, so its centre is a mean and needn't be a level. Weight in a distant band can pull a mark far out, and the centre too.", "Densities of states are of both spins, and are converged to about 5%, except beside narrow peaks and in dips. Those at the Fermi level are averaged over about 0.1 eV, so beside a steep edge they take in its tail.", "The rest of the states lies in shells that aren't named, such as most elements' outer s, or in no orbital, as between the atoms. Most metals' empty p shells aren't projected on, so their neighbours' counts and shares take in part of that weight.", "The empty d shell of Ca is projected on for the shares, and not for the counts.", "The d shell of Ca is wide enough to take in part of the neighbours' states, so its weight at the Fermi level can be too high.", "These states are calculated without spin–orbit coupling, which would split Ir 5d and Sn 5p."], "values": {"filled_shells": {"Ir 5d": {"electrons_per_atom": 8.3, "centre_eV": -2.44, "lower_mark_eV": -4.9, "upper_mark_eV": -0.7}, "Sn 5s": {"electrons_per_atom": 1.4, "centre_eV": -8.52, "lower_mark_eV": -10.5, "upper_mark_eV": -3.4}, "Sn 5p": {"electrons_per_atom": 2.8, "centre_eV": -4.09, "lower_mark_eV": -7.0, "upper_mark_eV": -1.0}}, "states_at_the_fermi_level_per_eV_per_atom": 0.46, "mean_states_per_eV_per_atom_in_ranges_from_the_fermi_level": {"−1.5 to 0 eV": 1.02, "−0.3 to 0 eV": 0.48, "0 to 0.3 eV": 0.48, "0 to 1.5 eV": 0.32}, "shares_at_the_fermi_level_percent": {"Ir 5d": 63, "Sn 5p": 20, "Ca 3d": 5, "Sn 5s": 3, "the rest": 9}, "states_at_the_fermi_level_per_eV_per_atom_of_its_element": {"Ca 3d": 0.13, "Ir 5d": 0.58, "Sn 5s": 0.043, "Sn 5p": 0.27}}, "structure": {"cell": {"a": 5.769, "c": 4.117}, "sites": [["Ca", "1a", 0, 0, 0], ["Ir", "3g", 0.5, 0, 0.5], ["Sn", "2c", "1/3", "2/3", 0]], "relaxed_in": "r²SCAN", "starting_structure": "a calculated one from the Alexandria database"}, "ground_state": {"method": "r²SCAN", "program": "our DFT code", "energy_above_hull_meV_per_atom": 141, "magnetic_order": "none"}, "notes_on_the_results": {"notes": ["Within 1.5 eV of the Fermi level the density of states, per eV and atom and averaged over about 0.1 eV, is highest (1.67) at −1.10 eV. It stays above half of that from −2.08 to −0.33 eV, which reaches beyond those 1.5 eV. Within 1.5 eV of the Fermi level it is lowest (0.19) at +0.60 eV."]}, "run_times": {"this_property": ["Our DFT code, r²SCAN single point with density of states, 2 runs (6 atoms, 441 k-points, 2,704-point k-mesh for the density of states): 40 to 49 s each on 4 vCPUs (Intel Xeon).", "Of these, the runs added for the analysis of the shells (methods run: r²SCAN) used 2.7 vCPU-minutes.", "Of these, the runs added for the analysis of the Fermi level (methods run: r²SCAN) used 3.3 vCPU-minutes.", "A calculation may also rest on runs that weren't added for it."]}}